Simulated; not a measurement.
{"formula": "Ni7Pt", "space_group": "Fm-3m", "property": "Bader charges", "method": {"name": "r²SCAN, with Bader's analysis of the density", "program": "our DFT code", "known_error": "In our tests on over 100 crystals, our DFT code's and VASP's mean charges of an element differed by 0.01 e in the median, and by about 0.3 e at most, in perchlorates, where our DFT code's match a calculation with all the electrons."}, "notes": ["Sites are numbered by element in the order of the structure's list, and are given only where an element's atoms differ by 0.05 e or more.", "A Bader charge is not an oxidation state: in a salt it's usually smaller, and in an alloy it also counts how the atoms share the space.", "Our own script averages the atoms' charges, and gives any maximum of the density on a bond between two like atoms of a non-metal or metalloid to those atoms.", "Electrons between the atoms, as in an electride, count as an atom's unless the density has a maximum there.", "The values leave out spin–orbit coupling.", "The remaining notes are on the crystal's structure and ground state.", "r²SCAN can give a metal moments that are too large, or that the real one lacks, and can choose the wrong order."], "structure": {"cell": {"a": 7.119}, "sites": [["Ni", "4a", 0, 0, 0], ["Ni", "24d", 0, 0.25, 0.25], ["Pt", "4b", 0.5, 0.5, 0.5]], "relaxed_in": "r²SCAN", "starting_structure": "a calculated one from the Alexandria database"}, "values": {"mean_charges_e": {"Ni": 0.1, "Pt": -0.71}, "charges_of_unlike_sites_e": {"Ni1": 0.05, "Ni2": 0.11}, "mean_basin_volumes_Å3": {"Ni": 10.6, "Pt": 16.1}}, "ground_state": {"method": "r²SCAN", "program": "our DFT code", "energy_above_hull_meV_per_atom": 10, "magnetic_order": "ferromagnetic"}, "run_times": {"this_property": ["Our DFT code, r²SCAN single point with Bader charges (8 atoms, 1,024 k-points, spin-polarised): 24 s on 4 vCPUs (AMD EPYC)."]}}